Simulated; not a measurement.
{"material": "amorphous B₅₈Si₂₇Al₁₅ oxide", "nominal_atomic_percent": {"Al": 5.69, "B": 22.01, "O": 62.05, "Si": 10.25}, "how_its_cells_were_made": "The learned potential PET-MAD-S 1.6 cooled 6 melts of about 101 atoms (starting temperature 3800 to 4400 K) at 100 to 120 K/ps, with its pressure corrected to DFT's, to 45% of their starting temperature, and then to 300 K in a few ps. VASP, in r²SCAN+rVV10 without spin, then relaxed each glass's atoms and volume at 0 K. Springs kept the hot anions from pairing. So fast a quench leaves more disorder than a real glass has, and the composition may really crystallise or unmix.", "cell": "Number 2 of 6. One cell's values scatter about the glass's.", "atoms_in_the_cell": {"Al": 6, "B": 22, "O": 62, "Si": 10}, "structure": {"method": "A learned potential's quench, last relaxed in r²SCAN+rVV10 by our DFT code.", "cubic_cell_side_angstrom": 10.965, "positions_angstrom": {"Al": [[5.23, 3.9, 7.11], [0.34, 6.65, 6.57], [2.7, 6.55, 2.69], [6.21, 6.78, 2.6], [5.51, 10.54, 2.22], [6.49, 4.88, 0.39]], "B": [[6.54, 8.08, 7.03], [4.75, 5.31, 4.54], [10.34, 9.1, 1.03], [3.27, 7.93, 9.9], [5.25, 9.17, 10.6], [5.06, 10.1, 6.77], [2.99, 3.96, 3.16], [9.05, 8.95, 7.22], [0.72, 4.86, 3.07], [1.6, 3.61, 10.3], [1.69, 1.66, 0.98], [10.85, 9.51, 7.47], [4.13, 8.45, 3.21], [9.85, 1.86, 8.51], [7.78, 2.93, 5.08], [6.56, 7.23, 10.37], [9.6, 0.25, 4.4], [6.2, 1.36, 6.3], [3.77, 1.76, 2.39], [2.2, 8.37, 5.0], [7.05, 3.73, 2.9], [6.77, 5.89, 8.16]], "O": [[1.14, 9.91, 7.56], [10.94, 6.24, 10.55], [3.94, 9.09, 10.2], [4.82, 4.7, 0.07], [0.31, 3.73, 9.84], [5.49, 2.21, 7.03], [3.84, 2.94, 3.12], [4.67, 4.55, 5.63], [10.32, 9.93, 10.91], [2.34, 6.54, 1.01], [4.71, 9.6, 3.45], [1.65, 7.45, 5.77], [6.98, 4.52, 7.87], [5.65, 9.89, 0.67], [0.35, 8.19, 1.18], [7.53, 3.83, 10.47], [6.6, 6.74, 0.69], [4.94, 1.15, 2.24], [9.02, 3.29, 5.46], [2.92, 7.98, 3.82], [6.47, 6.72, 7.17], [0.45, 1.11, 0.99], [10.31, 8.22, 7.01], [7.27, 8.13, 3.11], [10.29, 5.61, 5.68], [5.38, 8.76, 6.87], [3.78, 10.45, 7.14], [1.9, 7.97, 9.91], [9.32, 1.17, 3.42], [6.22, 8.43, 9.9], [3.55, 5.18, 3.6], [4.4, 4.56, 8.41], [10.7, 2.01, 7.48], [10.54, 0.56, 5.33], [9.62, 10.11, 7.72], [6.0, 10.95, 6.32], [7.26, 1.74, 5.5], [2.58, 1.26, 1.93], [10.27, 1.11, 9.55], [6.92, 6.22, 9.48], [7.38, 2.57, 2.23], [3.97, 6.79, 9.65], [7.79, 8.65, 7.04], [6.71, 4.85, 2.17], [8.82, 1.0, 0.79], [2.21, 9.72, 5.18], [7.31, 10.77, 2.61], [1.9, 1.12, 6.27], [5.66, 6.2, 4.19], [1.71, 3.91, 2.71], [9.39, 9.24, 1.99], [4.49, 7.47, 2.31], [10.42, 4.35, 3.36], [2.38, 4.68, 10.0], [0.57, 3.19, 5.35], [8.6, 2.45, 8.48], [7.09, 3.77, 4.24], [2.1, 2.57, 0.04], [1.07, 6.12, 3.25], [0.68, 5.85, 8.04], [8.99, 9.97, 4.41], [9.3, 5.0, 8.85]], "Si": [[1.15, 7.19, 0.17], [10.21, 0.58, 0.07], [8.21, 1.21, 2.24], [10.86, 5.23, 9.27], [10.28, 4.19, 4.97], [8.23, 9.37, 3.07], [8.14, 3.89, 9.01], [2.29, 10.56, 6.56], [3.9, 5.15, 9.8], [0.42, 1.76, 6.07]]}}, "density": {"method": "The volume that VASP's r²SCAN+rVV10 gave after the learned potential's quench.", "known_error": "It was 4% from the measured density (root mean square) in 45 oxide glasses and dense films.", "g_per_cm3": 2.11}, "thermal_conductivity": {"method": "Calculated by the harmonic theory of Allen and Feldman, in r²SCAN+rVV10 without spin, by our plane-wave PAW DFT code. That relaxed the cell's atoms again at its volume, to 0.003 eV/Å, and found its force constants by perturbation theory, at 500 eV and Γ. They were interpolated to 4×4×4 wavevectors, with the long-ranged forces of the Born charges. A mode's diffusivity sums its couplings to the others by the heat flux, and we gave that sum's delta function a Gaussian's standard deviation of 1.8 meV, which is four spacings of the lower half of the modes. The modes have Bose–Einstein statistics, and the structure is frozen at every temperature. Anharmonicity, the long free paths of sound waves, any electrons' heat and a film's interfaces are left out.", "known_error": "It usually reads low, and it failed its check on films. For about 55 bulk oxide glasses at room temperature, it gave a median 0.8 of the measured value, and 0.65 to 1.1 for eight in ten. About a quarter of those were measured as diffusivities, which we multiplied by our own heat capacities. For 19 oxide and nitride films the median was 0.8 too, but that range was 0.5 to 1.6, and it predicted the changes between one laboratory's films no better than assuming none. In–Zn and In–Ga–Zn oxides read 0.45 to 0.75, and no oxide of Hf or Zr could be checked. Other temperatures are nearly unchecked, and the cold values can be much lower still, as Si₃N₄'s was at 100 K.", "at_300_k_w_per_m_k": 0.74, "along_x_y_and_z_at_300_k_w_per_m_k": [0.826, 0.784, 0.61], "by_temperature_w_per_m_k": {"100 K": 0.375, "150 K": 0.507, "200 K": 0.606, "250 K": 0.681, "300 K": 0.74, "400 K": 0.827, "500 K": 0.887, "600 K": 0.93}}, "dielectric_response": {"method": "Perturbation theory in r²SCAN+rVV10 by our DFT code, on a shifted 2×2×2 mesh, with the ions' part from the harmonic modes at Γ. One soft mode can dominate that part in a cell.", "known_error": "These weren't themselves checked against measurements. In 356 oxide cells both constants were a median 2% above those of a method in VASP, whose static constant erred by about 25% against measured oxides. That one was 1.6 to 1.8 times too high for five of nine films with much La or Zr, and only 0.4 to 0.6 of the four highest measured constants, those of Nb₂O₅, SrTa₂O₆, LaLuO₃ and a bismuth borate.", "electronic_dielectric_constant": 2.21, "static_dielectric_constant": 4.07, "mean_born_charges_e": {"Al": 2.79, "B": 2.22, "O": -1.58, "Si": 3.23}}, "run_times": ["r²SCAN+rVV10 relaxation, perturbation theory with a field and Allen–Feldman sums in our DFT code (100 atoms): 408 s on 16 vCPUs (AMD EPYC)."]}